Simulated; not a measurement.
{"step": "Ni(EtCp)* → Ni* + (EtCp)*", "abbreviations": {"EtCp": "ethylcyclopentadienyl, C7H9"}, "face": "NiSi₂(111)", "about": "Part of a network of reactions for the thermal atomic layer deposition of NiSi2 on itself. The slab was cut from the crystal at rev-vdW-DF2's lattice (a = 5.437 Å), and is 10.9 Å thick, with its lowest 50% of atoms held and Si outermost. In rev-vdW-DF2 it had the lowest surface energy of 18 endings of 9 low-index faces that aren't polar, each in its smallest cell, at chemical potentials midway between those of the film's equilibria with its two neighbouring solids. In rev-vdW-DF2's tests of this slab with Cl, CO and an adatom, a finer k-mesh than the energies' moved an energy of adsorption by up to 0.02 eV (2.5%), a wider cell (where the site was the same) by 0.009 eV (1.1%), and more held layers by 0.01 eV (1.2%), where the percentages are of those energies' mean size.", "method": "Plane-wave PAW DFT in our DFT code. rev-vdW-DF2 made the structures and vibrations, from starts that learned potentials proposed, and r²SCAN+rVV10, optB88-vdW and RPBE are single points on those structures. optB88-vdW is close kin to rev-vdW-DF2, so their agreement shows little, and RPBE has no dispersion, so it binds large fragments too weakly. A star marks what is adsorbed. Each fragment is alone in its cell on a clean face, where a film that grows is crowded and rough. Energies are electronic, with no zero-point energy unless they say so. The slab is Ni36Si72, with its lowest 54 atoms held, in a cell of 1.15 nm² by 30 Å, with a dipole correction. Its k-mesh is 2×2 shifted for structures and 3×3 shifted for energies, which are extrapolated from a Gaussian smearing of 0.2 eV. Each energy had a search for lower electronic states. rev-vdW-DF2's also tested for a magnet, and the other methods have spin only where it found one. Wavenumbers are with the slab held still, so by the reduced mass the stretch of a bond to one of its atoms is too low, by up to about half where that atom is much the lighter. Reactants and products are each at their lowest found, and apart, from runs that aren't among those timed here. Atoms count as bonded within 1.22 times the sum of their covalent radii plus 0.1 Å, and hollows of different stacking aren't told apart.", "search": "The learned potential PET-MAD began 32 scans, and refined the lowest, which it also tried at 24 other places. Another learned potential climbed from 32 copies of the lowest tops. DFT tried 4 of the lowest paths, and a lower one may exist. Moves between sites and conformers are taken to be faster than the step. One calculator jumped between all these structures, which is the likely cause of any warning on its trajectory's energy.", "known_errors": ["Against 15 barriers of small molecules on Ru, Rh, Ir and NiAl, derived from measurements (three are those of functionals that match molecular beams, one of them RPBE), the mean absolute error was 0.41 eV (46% of the mean size) in rev-vdW-DF2, 0.50 (55%) in r²SCAN+rVV10, 0.35 (39%) in optB88-vdW and 0.16 (18%) in RPBE. On average rev-vdW-DF2 put the 7 from the gas 0.56 eV (77%) too low, the 5 splittings on the surface 0.29 eV (31%) too low and the 3 recombinations 0.28 eV (22%) too high. In rev-vdW-DF2, 29 differences between them of over 0.2 eV (0.87 on average) were 58% off, and 86% had the right sign. So rev-vdW-DF2 missed our pass mark (0.2 eV and 25%, with differences under 50% off and 85% right in sign). RPBE met it. Trends between faces are barely tested. No measured case had a halogen, a precursor or a large ligand, or was on Mo or a silicide.", "In all 26 whole reactions that were checked against tabulated enthalpies (of metal halides, carbonyls and RuO₄), all four methods put the way from the gaseous precursor to the film too far uphill, by a mean 1.6 to 1.9 eV a molecule (47% to 57% of the mean size). Their spread doesn't show this error, and how it's shared among the steps is unknown.", "A random 162 steps were searched again on PET-MAD alone, about three times as hard and from another seed. In rev-vdW-DF2 its top was over 0.1 eV lower (about 14% of a typical barrier) in 24, and that much higher in 11. Only 10 of the lower ones were converged saddles that lead to the products, and those were at most 0.5 eV lower.", "As a test of the program alone, VASP made r²SCAN+rVV10 single points on the same structures for 1099 steps of smaller fragments without spin. Its barriers differed from our DFT code's by a mean 0.004 eV (0.6% of their mean size), and by at most 0.03."], "outcome": "The top is a saddle that was converged on DFT's forces, with a negative curvature along its mode. DFT relaxations from its two sides gave the structures before and after it. Those could stop at 0.05 eV/Å, so either may be a shelf and no true minimum.", "top_above_the_reactants_eV": {"r²SCAN+rVV10": 0.81, "optB88-vdW": 0.67, "RPBE": 0.68}, "reaction_energy_eV": {"rev-vdW-DF2": 0.32, "r²SCAN+rVV10": 0.36, "optB88-vdW": 0.27, "RPBE": 0.17, "range": "0.19 eV, 68% of their mean size (0.09 eV without RPBE)", "signs": "agree"}, "rates": {"about": "By transition-state theory, at kT/h over the highest in free energy of the top and the two sides, with no tunnelling, diffusion or count of equivalent paths. Where two fragments meet, a constant is per site, and is to be multiplied by both coverages. The adsorbate's atoms vibrate harmonically on a rigid slab, with imaginary modes and those under 50 cm⁻¹ raised to that, which understates the entropy of what is loosely bound.", "°C": [200, 300, 400], "forward": {"rev-vdW-DF2_zero_point_change_to_the_top_eV": -0.03, "rev-vdW-DF2_prefactor_over_the_top_at_300_°C_per_s": "6.8e+12", "log10_rate_constant_per_s": {"rev-vdW-DF2": [5.7, 6.9, 7.8], "r²SCAN+rVV10": [4.5, 6.0, 7.0], "optB88-vdW": [6.0, 7.2, 8.1], "RPBE": [5.9, 7.2, 8.0], "range": [1.5, 1.2, 1.1], "range_without_RPBE": [1.5, 1.2, 1.1]}}, "backward": {"rev-vdW-DF2_zero_point_change_to_the_top_eV": -0.03, "rev-vdW-DF2_prefactor_over_the_top_at_300_°C_per_s": "2.2e+12", "log10_rate_constant_per_s": {"rev-vdW-DF2": [8.6, 9.3, 9.7], "r²SCAN+rVV10": [7.7, 8.6, 9.2], "optB88-vdW": [8.3, 9.0, 9.5], "RPBE": [7.3, 8.2, 8.8], "range": [1.3, 1.1, 0.9], "range_without_RPBE": [0.9, 0.7, 0.5]}}}, "in_rev-vdW-DF2": {"apart": {"Ni(EtCp)*": "Ni to 3 Ni and 4 Si; C to 1 Si", "Ni*": "Ni to 3 Ni and 4 Si", "(EtCp)*": "C to 1 Si"}, "along_the_path": {"before": {"eV_against_the_top_on_the_structures_mesh": -0.67, "parting_Ni1–C14_Å": 2.13, "bonded": "Ni to 3 Ni and 4 Si; C to 1 Si"}, "top": {"eV_against_the_top_on_the_structures_mesh": 0.0, "parting_Ni1–C14_Å": 2.74, "bonded": "Ni to 3 Ni and 4 Si; C to 1 Si (×2)"}, "after": {"eV_against_the_top_on_the_structures_mesh": -0.32, "parting_Ni1–C14_Å": 3.54, "bonded": "Ni to 3 Ni and 4 Si; C to 1 Si"}}, "at_the_top": {"bonds_to_the_slab_Å": {"Ni1–Si(s)": [2.2, 2.29, 2.3, 2.3], "Ni1–Ni(s)": [2.57, 2.58, 2.58], "C10–Si(s)": [2.21], "C12–Si(s)": [2.25]}, "own_bonds_Å": {"C2–C6": 1.53, "C6–C9": 1.49, "C9–C10": 1.45, "C10–C12": 1.49, "C12–C14": 1.44, "C9–C16": 1.4, "C14–C16": 1.41}, "bader_charge_e": -0.72, "bader_charges_e": {"Ni1": -0.29, "C2": 0.03, "C6": 0.04, "C9": -0.02, "C10": -0.3, "C12": -0.27, "C14": -0.08, "C16": -0.04}, "work_function_eV": {"clean": 4.74, "with_it": 3.98}, "d_band_centre_of_the_bonded_atoms_when_clean_eV": -2.67, "largest_move_of_a_slab_atom_Å": 0.38, "wavenumbers_cm-1": "84i 34 64 82 128 160 171 195 202 208 213 248 319 425 556 593 613 731 747 765 804 820 860 896 953 975 1014 1040 1055 1062 1138 1219 1243 1264 1307 1338 1365 1392 1398 1447 1451 1463 2848 2904 2939 3003 3013 3031 3087 3104 3132", "structure_Å": "Ni1 0.00 0.00 0.56; C2 -4.30 0.92 3.63; H3 -5.32 1.28 3.82; H4 -3.83 1.61 2.92; H5 -3.75 0.96 4.57; C6 -4.35 -0.50 3.06; H7 -4.87 -1.18 3.76; H8 -4.98 -0.52 2.15; C9 -3.02 -1.10 2.74; C10 -2.84 -2.40 2.12; H11 -3.51 -3.23 2.39; C12 -1.37 -2.68 2.14; H13 -1.00 -3.68 2.34; C14 -0.76 -1.51 2.72; H15 0.29 -1.42 2.99; C16 -1.76 -0.55 3.00; H17 -1.58 0.44 3.41; Si(s) 0.06 0.02 -1.64; Ni(s) -1.88 -1.03 -0.87; Ni(s) 1.95 -1.14 -0.68; Ni(s) 0.05 2.23 -0.73; Si(s) 1.96 1.10 0.09; Si(s) -0.23 -2.27 0.25; Si(s) -1.92 1.14 0.04; Si(s) -3.65 -2.20 0.08"}}, "run_times": ["a search for a fragment's poses with the learned potential PET-MAD (125 atoms): 785 s on 16 vCPUs (AMD EPYC).", "a search for a step's saddles with the learned potential PET-MAD (125 atoms): 3,421 s on 16 vCPUs (AMD EPYC).", "rev-vdW-DF2 search for a saddle and its ends in our DFT code, with the learned potential PET-MAD choosing the steps, 2 runs (125 atoms): 996 to 1,474 s each on 16 vCPUs (AMD EPYC, Intel Xeon).", "rev-vdW-DF2 relaxation of a slab in our DFT code (108 atoms): 33 s on 16 vCPUs (AMD EPYC).", "rev-vdW-DF2 single point on a slab in our DFT code, with a search for lower electronic states, 3 runs (108 to 125 atoms): 26 to 717 s each on 16 vCPUs (AMD EPYC).", "r²SCAN+rVV10 single point on a slab in our DFT code, with a search for lower electronic states, 2 runs (108 to 125 atoms): 154 to 181 s each on 16 vCPUs (AMD EPYC).", "optB88-vdW single point on a slab in our DFT code, with a search for lower electronic states, 2 runs (108 to 125 atoms): 47 to 104 s each on 16 vCPUs (AMD EPYC, Intel Xeon).", "RPBE single point on a slab in our DFT code, with a search for lower electronic states, 2 runs (108 to 125 atoms): 34 to 128 s each on 16 vCPUs (AMD EPYC).", "searches for saddles and their ends with a learned potential, and not DFT (125 atoms): 24 s on one shared H100.", "rev-vdW-DF2 force constants of an adsorbate by finite differences in our DFT code, 3 runs (125 atoms): 632 to 1,356 s each on 16 vCPUs (AMD EPYC)."]}